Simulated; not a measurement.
{"formula": "C9H11N3O2", "space_group": "Cc", "property": "band gap under pressure", "method": {"name": "r²SCAN+rVV10, from cells of slightly less and more volume with the shape and atoms relaxed, at 0 K", "program": "dft", "known_error": "In our tests of r²SCAN on nine mostly stiff crystals without moments, the gap's dE/d ln V was on average 1.0 eV from the measured one and its dE/dP 7 meV per GPa, though a soft crystal's error per GPa can be many times that."}, "notes": ["Its molecules, chains or layers are only weakly bound to one another, so the modulus, and any slope per GPa, is rough.", "The remaining notes are on the crystal's structure and ground state.", "In a crystal of molecules, the gap in r²SCAN+rVV10 was typically 35 to 45% narrower than by G₀W₀ in our tests."], "caution": "Some of these results are doubtful; see the notes after them.", "structure": {"cell": {"a": 8.68, "b": 19.217, "c": 6.824, "beta": 127.75}, "sites": [["C", "4a", 0, 0.0704, 0], ["C", "4a", -0.0019, 0.1262, 0.8448], ["C", "4a", 0.0063, 0.231, 0.5619], ["C", "4a", 0.0376, 0.3524, 0.4702], ["C", "4a", 0.0744, 0.1133, 0.7177], ["C", "4a", 0.0791, 0.1646, 0.5786], ["C", "4a", 0.0844, 0.3798, 0.7007], ["C", "4a", 0.4195, 0.3081, 0.3188], ["C", "4a", 0.4199, 0.2563, 0.1766], ["H", "4a", 0.0117, 0.4044, 0.0374], ["H", "4a", 0.0209, 0.2674, 0.2862], ["H", "4a", -0.0875, 0.0849, 0.059], ["H", "4a", 0.0568, 0.4853, 0.3978], ["H", "4a", 0.1489, 0.0601, 0.1659], ["H", "4a", 0.1362, 0.0627, 0.7334], ["H", "4a", 0.1452, 0.154, 0.4886], ["H", "4a", 0.1661, 0.348, 0.8675], ["H", "4a", 0.3505, 0.2976, 0.4053], ["H", "4a", 0.3502, 0.2068, 0.1521], ["H", "4a", 0.4412, 0.4782, 0.396], ["O", "4a", 0.093, 0.4641, 0.9265], ["O", "4a", 0.4777, 0.1328, 0.6042], ["N", "4a", 0.0222, 0.2825, 0.4292], ["N", "4a", 0.025, 0.398, 0.3207], ["N", "4a", 0.0314, 0.4421, 0.697]], "relaxed_in": "r²SCAN+rVV10", "starting_structure": "a measured one from the Crystallography Open Database"}, "values": {"gap_slope_with_pressure_meV_per_GPa": -62.6, "gap_slope_with_log_volume_eV": 0.7, "least_direct_gap_slope_with_log_volume_eV": 0.55, "hydrostatic_bulk_modulus_GPa": 11.2}, "ground_state": {"method": "r²SCAN+rVV10", "program": "dft", "energy_above_hull_meV_per_atom": 320, "band_gap_eV": 2.93, "magnetic_order": "none"}, "notes_on_the_results": {"notes": ["With 2% less and more volume (steps of 0.02 in ln V), and the shape and atoms relaxed, the pressure changes by +0.24 and −0.20 GPa, which is a bulk modulus of 11.2 GPa. Each 1% of volume changes a by 0.44%, b by 0.12% and c by 0.34%, and the angles too.", "The r²SCAN+rVV10 gap changes by −15 meV when squeezed and by +13 meV when stretched, so dE/d ln V is 0.70 eV and dE/dP is −62.6 meV per GPa.", "The least direct gap changes by −12 meV when squeezed and by +10 meV when stretched, so its dE/d ln V is 0.55 eV and its dE/dP is −49.2 meV per GPa.", "A slope of under 1 eV in the volume is within the method's error, so even its sign is unsure.", "The remaining notes are on the crystal's structure and ground state.", "Its volume ends 8% smaller than in the measured structure from which it began. The calculation leaves out thermal and zero-point expansion."]}, "run_times": {"this_property": ["r²SCAN+rVV10 relaxation in a fixed cell, 7 runs (50 atoms, 90 k-points): from 33 s (1 step) to 2.8 min (11 steps) on 16 vCPUs, summing to 12 min.", "r²SCAN+rVV10 single point with band energies, 3 runs (50 atoms, 24 k-points): from 15 s (bands at 37 k-points) to 30 s (bands at 44 k-points) on 16 vCPUs, summing to 73 s.", "Together these used 3.5 vCPU-hours."]}}